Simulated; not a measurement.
{"material": "amorphous Al₃₈Y₂₃Si₂₁B₁₈ oxide", "family": "silicate glasses and oxynitrides", "design": {"base": "Al", "second": "Si", "second_percent": 21, "third": "Y", "third_percent": 23, "fourth": "B", "fourth_percent": 18, "nitrogen": 0}, "nominal_atomic_percent": {"Al": 14.59, "B": 6.91, "O": 61.61, "Si": 8.06, "Y": 8.83}, "method": "One cell of this glass, which learned potentials quenched from the melt and DFT then relaxed. One cell's values scatter about the glass's. Springs kept the hot anions from pairing. So fast a quench leaves more disorder than a real glass has, and the composition may really crystallise or unmix. VASP then calculated the cells in r²SCAN+rVV10 at one k-point, without spin. A cell counts as relaxed if no force is over 0.15 eV/Å. A learned potential proposes how the ions follow a strain or a field, and directions in which it slides are pinned. That can leave one cell's modulus a fifth too high. The moduli are Voigt's averages, an upper bound. Neighbours are counted within 1.32 times the cation's usual distance to its three nearest anions, and their means are over the cations. The mean bond length averages each kind of bond's median. The formation energy is from the elements' crystals and molecules, whose runs had their own cutoff and k-meshes, with no correction. The electrons' responses are plain r²SCAN's. The spectrum is of independent electrons on a finer mesh, with the empty bands raised by HSE06's shift. Tauc's line is fitted where α is 30,000 to 200,000 per cm, and no gap is given where it ends well below the cells' lowest transitions. The index is at 633 nm, from ε∞ in a finite field, with that spectrum's dispersion.", "check_against_measurements": {"summary": "Against measurements on dense films and bulk glasses of oxides and oxynitrides, this method's mean error, and its root-mean-square error in a change, were: density 1% low and 5% (45 cases); Young's modulus 18% low and 21% (29 cases); index 1% high and 3% (34 cases); dielectric constant κ 3% low and 37% (76 cases); Tauc gap 13% low and 23% (31 cases, and 1 with no value). Over amorphous materials of all sorts, they were 1% high and 2% for 50 bond lengths, and 1% high and 13% for 53 coordination numbers. No formation energy or thermal conductivity was compared.", "properties": {"density": {"bar": "met", "least_change_taken_as_resolved": "12%"}, "Young's modulus": {"bar": "missed, with an error in a change of 21% (23% among films), against a bar of 11% and 64% for predicting no change", "least_change_taken_as_resolved": "26%"}, "refractive index": {"bar": "missed, with an error in a change of 4.1% among films, against a bar of 3.5% and 19% for predicting no change", "least_change_taken_as_resolved": "7%"}, "dielectric constant κ": {"bar": "missed, with an error in a change of 37% (45% among films), against a bar of 15% and 90% for predicting no change", "least_change_taken_as_resolved": "45%"}, "Tauc gap": {"bar": "missed, with an error in a change of 23%, against a bar of 9% and 39% for predicting no change", "least_change_taken_as_resolved": "26%"}, "mean bond length": {"bar": "missed, with an error in a change of 2.7% among films, against a bar of 2% and 22% for predicting no change", "least_change_taken_as_resolved": "4%"}, "mean coordination number": {"bar": "missed, with an error in a change of 13% (15% among films), against a bar of 10% and 69% for predicting no change", "least_change_taken_as_resolved": "17%"}}}, "atoms_in_the_cell": {"Al": 15, "B": 7, "O": 61, "Si": 8, "Y": 8}, "density_g_per_cm3": 3.217, "youngs_modulus_gpa": 98.059, "mean_coordination": 4.5, "mean_bond_length_angstrom": 1.854, "formation_energy_ev_per_atom": -3.185, "static_dielectric_constant": 7.739, "refractive_index": 1.663, "tauc_gap_ev": 6.255, "bulk_modulus_gpa": 69.91, "shear_modulus_gpa": 38.721, "electronic_dielectric_constant": 2.721, "hse06_gap_between_levels_at_gamma_ev": 5.37, "failures": [], "structure_from_the_learned_potential": {"cubic_cell_side_angstrom": 10.759, "positions_angstrom": {"Al": [[6.738, 10.609, 9.351], [7.699, 2.142, 6.285], [8.882, 1.986, 9.288], [10.735, 4.544, 8.18], [0.613, 5.279, 4.325], [0.244, 7.678, 8.823], [10.726, 8.077, 2.561], [10.029, 0.569, 1.555], [9.941, 5.529, 0.126], [5.276, 9.367, 3.982], [6.856, 0.2, 1.687], [2.282, 0.439, 7.004], [4.896, 2.032, 7.986], [1.649, 7.12, 0.502], [8.408, 6.183, 3.652]], "B": [[1.873, 8.42, 6.694], [0.845, 3.033, 2.688], [7.244, 5.732, 10.138], [9.314, 4.459, 5.609], [7.219, 3.595, 8.92], [2.452, 1.972, 9.368], [7.691, 3.621, 3.834]], "O": [[0.217, 3.72, 3.637], [2.041, 0.841, 8.72], [10.468, 3.019, 9.074], [3.71, 5.623, 2.901], [10.702, 6.913, 0.923], [8.053, 4.6, 2.926], [8.96, 7.624, 2.841], [0.48, 1.811, 2.147], [0.914, 6.781, 3.511], [6.352, 6.924, 7.2], [10.163, 9.569, 1.449], [10.046, 4.178, 6.66], [7.073, 6.253, 4.724], [8.31, 0.423, 8.784], [7.683, 4.93, 9.016], [7.117, 7.167, 9.729], [1.663, 4.881, 8.027], [2.151, 10.567, 3.235], [9.647, 5.571, 4.851], [7.793, 8.603, 5.679], [2.614, 5.65, 0.484], [8.289, 3.581, 5.182], [6.826, 9.214, 8.257], [8.481, 0.619, 5.882], [5.822, 3.371, 8.712], [4.269, 3.71, 1.073], [6.025, 5.249, 10.723], [2.038, 5.176, 5.371], [0.489, 8.297, 7.172], [7.073, 10.007, 0.214], [1.826, 2.331, 10.562], [3.272, 10.398, 0.866], [4.667, 7.857, 9.138], [8.455, 0.722, 2.303], [3.665, 1.456, 6.63], [1.793, 8.354, 1.771], [10.428, 5.963, 9.2], [7.658, 2.838, 10.233], [4.077, 5.097, 7.265], [5.228, 7.976, 5.047], [2.097, 3.542, 2.234], [1.74, 7.98, 9.75], [1.133, 0.463, 5.691], [2.612, 7.167, 6.754], [8.03, 2.818, 7.884], [5.91, 2.09, 6.284], [3.985, 8.783, 2.948], [2.591, 9.505, 7.388], [6.837, 2.695, 3.521], [5.166, 0.5, 8.913], [9.593, 8.593, 9.265], [10.631, 9.502, 3.969], [9.999, 1.394, 10.725], [5.671, 1.422, 1.411], [3.491, 2.709, 8.977], [8.29, 5.877, 0.44], [10.632, 4.034, 0.655], [5.091, 10.704, 5.002], [2.008, 8.813, 5.219], [4.05, 2.137, 4.024], [6.621, 9.722, 2.952]], "Si": [[0.245, 2.693, 10.638], [2.598, 5.512, 6.886], [6.163, 7.761, 8.569], [1.254, 10.095, 4.558], [6.633, 7.427, 5.692], [3.17, 4.719, 1.736], [4.701, 1.46, 5.297], [2.818, 9.532, 2.133]], "Y": [[3.403, 9.567, 9.417], [3.604, 1.745, 1.964], [8.904, 9.59, 7.414], [8.563, 8.264, 0.413], [4.286, 4.833, 9.441], [8.477, 10.081, 4.104], [3.164, 7.026, 4.37], [6.575, 3.516, 1.318]]}}, "structure_relaxed_by_dft": {"cubic_cell_side_angstrom": 10.728, "positions_angstrom": {"Al": [[6.714, 10.581, 9.31], [7.682, 2.13, 6.267], [8.875, 1.972, 9.257], [0.003, 4.523, 8.178], [0.608, 5.27, 4.329], [0.238, 7.656, 8.791], [10.698, 8.05, 2.555], [9.998, 0.556, 1.546], [9.907, 5.515, 0.14], [5.262, 9.344, 3.971], [6.829, 0.191, 1.679], [2.261, 0.465, 6.981], [4.878, 2.035, 7.963], [1.641, 7.103, 0.496], [8.38, 6.15, 3.619]], "B": [[1.877, 8.4, 6.668], [0.833, 3.042, 2.685], [7.224, 5.726, 10.124], [9.291, 4.447, 5.609], [7.211, 3.584, 8.902], [2.436, 1.982, 9.347], [7.67, 3.586, 3.836]], "O": [[0.208, 3.702, 3.655], [2.004, 0.859, 8.693], [10.457, 3.008, 9.077], [3.732, 5.622, 2.886], [10.672, 6.896, 0.931], [8.04, 4.553, 2.913], [8.928, 7.609, 2.836], [0.465, 1.829, 2.1], [0.913, 6.759, 3.501], [6.354, 6.878, 7.176], [10.136, 9.537, 1.453], [10.041, 4.187, 6.654], [7.029, 6.212, 4.674], [8.289, 0.415, 8.747], [7.677, 4.92, 9.005], [7.086, 7.155, 9.709], [1.688, 4.875, 8.03], [2.145, 10.557, 3.207], [9.608, 5.562, 4.84], [7.782, 8.551, 5.652], [2.608, 5.636, 0.475], [8.275, 3.558, 5.182], [6.786, 9.189, 8.214], [8.458, 0.605, 5.852], [5.814, 3.358, 8.699], [4.252, 3.692, 1.067], [6.002, 5.235, 10.699], [2.031, 5.158, 5.364], [0.486, 8.267, 7.138], [7.038, 9.977, 0.202], [1.835, 2.325, 10.559], [3.262, 10.375, 0.842], [4.634, 7.796, 9.095], [8.425, 0.723, 2.285], [3.649, 1.471, 6.611], [1.787, 8.331, 1.764], [10.406, 5.944, 9.189], [7.655, 2.819, 10.216], [4.093, 5.07, 7.231], [5.211, 7.963, 5.046], [2.084, 3.556, 2.24], [1.729, 7.964, 9.716], [1.122, 0.481, 5.663], [2.622, 7.151, 6.74], [8.023, 2.809, 7.861], [5.897, 2.087, 6.276], [3.98, 8.766, 2.932], [2.574, 9.498, 7.366], [6.802, 2.661, 3.546], [5.137, 0.497, 8.884], [9.558, 8.568, 9.239], [10.614, 9.466, 3.954], [9.972, 1.36, 10.685], [5.641, 1.412, 1.414], [3.477, 2.716, 8.948], [8.261, 5.875, 0.467], [10.586, 4.021, 0.684], [5.051, 10.701, 4.956], [2.025, 8.799, 5.193], [4.013, 2.188, 4.013], [6.608, 9.678, 2.935]], "Si": [[0.246, 2.668, 10.658], [2.611, 5.495, 6.869], [6.14, 7.73, 8.533], [1.26, 10.077, 4.537], [6.614, 7.382, 5.665], [3.167, 4.714, 1.731], [4.68, 1.492, 5.272], [2.814, 9.51, 2.114]], "Y": [[3.399, 9.535, 9.381], [3.571, 1.737, 1.961], [8.887, 9.555, 7.379], [8.527, 8.242, 0.425], [4.275, 4.834, 9.406], [8.466, 10.025, 4.077], [3.164, 7.006, 4.358], [6.549, 3.492, 1.316]]}}, "run_times": ["melt and quench on the learned potential PET-MAD-S 1.6 (with VASP's single points, to correct its pressure), 6 runs (99 atoms): 2,499 to 7,925 s each on 4 vCPUs (AMD EPYC, Intel Xeon).", "r²SCAN+rVV10 relaxation in VASP, 6 runs (99 atoms): 199 to 1,339 s each on 16 vCPUs (AMD EPYC, Intel Xeon).", "r²SCAN response to a field in VASP, 4 runs (99 atoms): 855 to 1,438 s each on 16 vCPUs (AMD EPYC, Intel Xeon).", "r²SCAN+rVV10 force constants in VASP, 4 runs (99 atoms): 439 to 877 s each on 16 vCPUs (AMD EPYC, Intel Xeon).", "r²SCAN+rVV10 elastic constants in VASP, 6 runs (99 atoms): 618 to 1,548 s each on 16 vCPUs (AMD EPYC, Intel Xeon).", "HSE06 levels in VASP, 4 runs (99 atoms): 167 to 265 s each on 16 vCPUs (AMD EPYC).", "r²SCAN optical spectrum in VASP, 4 runs (99 atoms): 470 to 594 s each on 16 vCPUs (AMD EPYC, Intel Xeon)."]}